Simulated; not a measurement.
{"formula": "W2Mn3Fe", "space_group": "P6_3/mmc", "property": "electric field gradients and quadrupole couplings", "method": {"name": "r²SCAN", "program": "dft", "known_error": "In our tests on 74 crystals, none a known magnet or with a U, 83 quadrupole couplings lay typically 10% from the measured ones, but small ones can be far off, and in four salts with nearly degenerate d orbitals Fe's Mössbauer splittings were mostly 1.6 to 3 times too large."}, "notes": ["The gradients are for atoms at rest. Vzz is the tensor's principal value of largest size. A coupling is the size of eQVzz/h, for the isotope's tabulated quadrupole moment Q (Stone, IAEA, INDC(NDS)-0833, 2021).", "Spin–orbit coupling is left out, which can move the gradients at and beside W. In our tests it moved some heavy elements' by next to nothing, and Bi's in Bi₂Se₃ by over half.", "We haven't compared a gradient at W with measurement, so the known error doesn't cover it.", "The remaining notes are on the crystal's structure and ground state.", "r²SCAN puts the magnetic metals Cr, Fe and Co too low in energy beside many of their compounds, so one that has been made can seem unstable, most of all where that element is among its competing phases.", "A non-collinear magnetic order, of which none was calculated, may be lower.", "r²SCAN can give a metal moments that are too large, or that the real one lacks, and can choose the wrong order."], "caution": "Some of these results are doubtful; see the notes after them.", "structure": {"cell": {"a": 4.795, "c": 7.83}, "sites": [["W", "4f", "1/3", "2/3", 0.0647], ["Mn", "6h", 0.8301, 0.6602, 0.25], ["Fe", "2a", 0, 0, 0]], "relaxed_in": "r²SCAN", "starting_structure": "a calculated one from the Open Quantum Materials Database"}, "values": {"sites": {"W": {"Vzz_1e21_V_per_m2": 7.47, "asymmetry": 0.75}, "Mn": {"Vzz_1e21_V_per_m2": 1.52, "asymmetry": 0.64, "Vzz_axis": "at right angles to c", "isotope": "55Mn", "quadrupole_coupling_size_MHz": 12.1, "highest_NQR_line_MHz": 3.41}, "Fe": {"Vzz_1e21_V_per_m2": -2.14, "asymmetry": 0.96}}}, "ground_state": {"method": "r²SCAN", "program": "dft", "energy_above_hull_meV_per_atom": 118, "magnetic_order": "antiferromagnetic", "kind_of_order_is_decided_in_this_method": false}, "notes_on_the_results": {"notes": ["By Löwdin's projections, Mn's d orbitals hold 5.77 electrons, and dxy + dx²−y² − (dxz + dyz)/2 − dz² is +0.05, with z along the axis of Vzz. These counts move charge from anions to cations, so they compare only between sites with like neighbours, and to about 0.03 electron. A positive imbalance makes Vzz more positive, but uneven p orbitals, which aren't counted, often outweigh it.", "At W and Fe, a coarser mesh of k-points may change the gradient by up to a quarter, or by 0.04 × 10²¹ V/m² where it is small.", "The gradients are those of the magnetic state, whose order, uneven filling of the orbitals or slight distortion can give a site a gradient or an asymmetry that the structure's symmetry forbids. Where it makes a site's atoms differ, the largest is given. Vzz runs from −0.67 to +1.52 at Mn. An NQR line leaves out the hyperfine field of that order, which would split it.", "Where the asymmetry is near 1, Vzz's sign and axis say little.", "The remaining notes are on the crystal's structure and ground state.", "The magnetic order is undecided, since the lowest states are too close to rank with confidence.", "In its magnetic order, a distortion strains the crystal by up to 0.9% and shifts atoms by up to 0.09 Å, which is averaged out in the structure that is given."]}, "run_times": {"this_property": ["r²SCAN single point with electric field gradients, 2 runs (24 atoms, spin-polarised): 1.7 min (300 k-points) and 3.3 min (600 k-points) on 16 vCPUs (AMD EPYC).", "r²SCAN single point (24 atoms, 300 k-points, spin-polarised): 1.9 min on 16 vCPUs (AMD EPYC).", "Together these used 1.8 vCPU-hours."]}}